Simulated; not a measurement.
{"film": "amorphous SiOCN with 11% H", "guest": "Sr", "method": "Plane-wave PAW DFT in our DFT code, at Γ, in fixed periodic cells with one added atom of the guest. Many starts were proposed by a learned potential, and r²SCAN found every structure here, with a cutoff of 330 eV, coarse grids and a held total spin. Energies are single points at those structures, with a free spin and the program's search for lower electronic states, in r²SCAN, r²SCAN+rVV10 and PBEsol at 570 eV, and in HSE06 and DD-PBE0 at 510 eV. (The cutoffs are smooth, and the program's warnings quote their upper ends, 10% higher.) Another method may prefer another site, spin or path than r²SCAN's. DD-PBE0 is PBE0 with 1/ε∞ of exact exchange, here 0.36. A full shell with a wide gap was tested for a magnetic state only in r²SCAN. There is no spin–orbit coupling, and no thermal or zero-point term. A cell's highest filled and lowest empty Kohn–Sham levels are given where they lie at the guest, shifted for its images, which can put them outside the gap.", "cells": "The film is modelled by 5 periodic cells, with no surface, which were chosen from 12 for a low energy and a wide gap. Each was built from chosen groups, with no dangling bond, by Wooten, Winer and Weaire's bond switching on our own rough springs, at a chosen 2.25 g/cm³, so its chemistry is assumed, and a deposited film has more defects. The learned potential PET-MAD-S 1.6 then relaxed each, with or without a brief anneal, and kept whichever of 40 or more local disturbances lowered it, and r²SCAN+rVV10 relaxed it to zero stress. This record uses 3 of them.", "check_against_measurements": "We found no measured energy of solution or charge level to check these against. Ten ions' bonds in silica, two silicate glasses and As₂Se₃ were a mean of 3.7% from those in X-ray absorption, and mostly too long, which missed our mark of 3%. The measured ions have compensating charges nearby, which these lack, and six are in a glass of another composition.", "known_errors": "Cells scatter by a median 0.14 eV, and in 10 trials another seed's first search moved the stablest energy by a mean of 0.15 eV (each about 6% of a typical one), and at worst by 0.65 eV. In cells four times as large, 9 energies at charge +1 moved by a mean of 0.02 eV (about 1%), 16 at +2 by 0.10 eV (2%), and 10 at higher charges by 0.25 eV (5%), and at worst by 0.53 eV. About a tenth of charged sites have a potential that is centred away from the guest, and can be further off. VASP's r²SCAN, at the same structures, differed from 21 energies of solution by a mean of 0.04 eV (1.5%). A search twice as hard found a site over 0.1 eV lower for 16 of 81 charges, and ended that much higher for 3. Real films have rarer and deeper sites, and other defects, than a few small cells do, and their density may differ.", "film_alone": {"atoms_in_a_cell": {"Si": 40, "O": 40, "N": 18, "C": 10, "H": 14}, "density_g_per_cm3": 2.35, "r²SCAN_permittivity_at_Γ_as_a_median_of_three_cells": {"static": 4.79, "optical": 2.75}, "gap_at_Γ_eV": {"r²SCAN": 4.75, "r²SCAN+rVV10": 4.66, "PBEsol": 4.15, "HSE06": 5.63, "DD-PBE0": 7.36}}, "definitions": "An energy of solution is that of moving one atom from its own crystal (fcc Sr, relaxed in each semilocal method on a dense mesh), or from the vacuum, to the lowest site found in a cell. Any electrons go to or from the middle of that method's gap. A real contact sets another Fermi level, and each eV higher adds the charge × 1 eV, so a negative energy needn't mean that the metal dissolves. A charge is the whole cell's, and needn't be the guest's oxidation state. Its images are corrected by Kumagai and Oba's scheme. Charges from 0 to +2 were tried. A learned potential relaxed over 100 starts in a cell, in its voids and its bonds, and at each charge r²SCAN relaxed the lowest few and some others. In cell 3 r²SCAN also started from low sites found there for Ba. The guest replaces no atom, so a slow reaction with the film could end lower. A charge has values only if r²SCAN leaves no loose electron, hole or spin in the film in at least half of the cells, though the film's own bonds may take up or give a pair of electrons. A level under 0 or over the gap lies in a band. Two of the film's atoms count as bonded up to 0.33 Å over their covalent radii's sum, unless both are Si, Ge, B or P and they share two or more N, O or C neighbours. A bond is listed as broken or made only if their distance also changes by over 0.5 Å, and a metal's contacts with metals, Si or Ge aren't listed.", "stablest_charge_at_mid-gap": {"r²SCAN": "0", "r²SCAN+rVV10": "0", "PBEsol": "0", "HSE06": "0", "DD-PBE0": "+2"}, "its_mean_energy_of_solution_eV": {"from_its_crystal": {"r²SCAN": -2.35, "r²SCAN+rVV10": -2.54, "PBEsol": -2.04}, "from_the_free_atom": {"r²SCAN": -4.18, "r²SCAN+rVV10": -4.52, "PBEsol": -3.85, "HSE06": -3.61, "DD-PBE0": -3.82}}, "mean_charge_levels_over_the_valence_edge_eV": {"r²SCAN": {"+2/0": 2.07}, "r²SCAN+rVV10": {"+2/0": 2.07}, "PBEsol": {"+2/0": 1.88}, "HSE06": {"+2/0": 2.75}, "DD-PBE0": {"+2/0": 3.74}}, "methods_agree_on": {"the_stablest_charge": false, "the_sign_from_its_crystal": true, "the_sign_from_the_free_atom": true}, "by_charge": {"0": {"mean_from_its_crystal_eV": {"r²SCAN": -2.35, "r²SCAN+rVV10": -2.54, "PBEsol": -2.04}, "mean_from_the_free_atom_eV": {"r²SCAN": -4.18, "r²SCAN+rVV10": -4.52, "PBEsol": -3.85, "HSE06": -3.61, "DD-PBE0": -3.7}, "r²SCAN_lowest_sites": {"cell 1": {"from_its_crystal_eV": -3.04, "film's_bonds_changed": {"broken": {"Si–N": 1, "N–H": 1}, "made": {"Si–H": 1}}, "neighbours_Å": "N 2.53, N 2.57, O 2.66, O 2.75, O 2.94, O 2.97, O 3.08", "guest's_Bader_charge_e": 1.68, "cell's_moment_μB": 0, "highest_filled_level": {"over_the_film's_valence_edge_eV": 0.4, "share_on_the_guest": 0.01}, "atoms_within_3.6_Å_of_the_guest_xyz": "N -0.43 0.06 -2.49; N 0.13 -2.55 -0.24; O -2.63 -0.38 0.07; O 1.51 -1.48 1.75; O -0.23 -0.01 2.93; O 0.50 2.71 1.10; O 2.15 -0.57 -2.14; Si 1.59 -2.66 0.53; Si 1.03 -0.20 -3.29; O 2.87 1.71 1.04; Si 0.96 -1.17 3.26"}, "cell 2": {"from_its_crystal_eV": -1.87, "film's_bonds_changed": {"broken": {"Si–C": 2}, "made": {"Si–Si": 1}}, "neighbours_Å": "O 2.50, O 2.55, O 2.56, O 2.63, O 2.66, O 2.78, O 2.81, O 2.95", "cell's_moment_μB": 0, "atoms_within_3.6_Å_of_the_guest_xyz": "O 2.46 -0.23 -0.37; O 1.41 -1.39 1.60; O -0.94 2.04 1.22; O 0.36 -2.54 -0.58; O -2.01 -0.99 -1.43; O 0.43 -0.93 -2.59; O -2.12 1.48 -1.10; O 2.14 1.00 1.77; Si 2.75 -0.44 1.27; Si -2.38 2.27 0.33; Si 0.23 -2.51 -2.22; Si -2.68 0.34 -2.15"}, "cell 3": {"from_its_crystal_eV": -2.14, "film's_bonds_changed": {"broken": {"Si–C": 1, "N–H": 1}, "made": {"C–H": 1}}, "neighbours_Å": "N 2.47, O 2.64, O 2.65, N 2.82, H 2.85, Si 3.50", "guest's_Bader_charge_e": 1.65, "cell's_moment_μB": 0, "highest_filled_level": {"over_the_film's_valence_edge_eV": 1.84, "share_on_the_guest": 0.05}, "atoms_within_3.6_Å_of_the_guest_xyz": "N -0.34 -1.86 1.59; O 1.05 1.02 2.19; O -2.65 -0.11 0.09; N -1.51 0.52 2.32; H -0.38 0.05 -2.82; H -0.55 1.77 -2.22; Si -0.41 1.82 2.63; Si -1.02 -1.10 2.92; C -0.39 1.12 -3.09; Si -2.99 0.73 1.50; Si -0.59 3.45 0.02"}}}, "+2": {"mean_from_its_crystal_eV": {"r²SCAN": -1.74, "r²SCAN+rVV10": -2.02, "PBEsol": -1.65}, "mean_from_the_free_atom_eV": {"r²SCAN": -3.57, "r²SCAN+rVV10": -4.0, "PBEsol": -3.46, "HSE06": -3.47, "DD-PBE0": -3.82}, "r²SCAN_lowest_sites": {"cell 1": {"from_its_crystal_eV": -1.58, "charge_correction_in_that_eV": 1.48, "film's_bonds_changed": {"broken": {"Si–O": 2, "Si–N": 1}, "made": {"Si–O": 2, "Si–N": 1}}, "neighbours_Å": "O 2.35, O 2.47, O 2.53, O 2.60, O 2.64, O 3.07, O 3.15, O 3.18", "guest's_Bader_charge_e": 1.72, "cell's_moment_μB": 0, "atoms_within_3.6_Å_of_the_guest_xyz": "O -0.72 -0.20 2.22; O -0.03 2.16 -1.20; O -2.06 -1.33 -0.62; O 1.45 -2.15 -0.19; O 2.30 1.14 -0.61; O -0.28 -1.60 -2.60; Si 1.54 2.15 -1.69; O -1.03 2.80 1.01; O -0.59 -2.81 1.38; Si 0.32 -3.34 0.16; Si -1.58 -2.30 -1.90; Si -1.00 3.32 -0.54"}, "cell 2": {"from_its_crystal_eV": -2.11, "charge_correction_in_that_eV": 1.45, "film's_bonds_changed": "none", "neighbours_Å": "O 2.55, O 2.59, O 2.61, O 2.64, O 2.66, O 2.73, O 2.74, O 2.78", "guest's_Bader_charge_e": 1.73, "cell's_moment_μB": 0, "atoms_within_3.6_Å_of_the_guest_xyz": "O -0.89 2.04 1.24; O 2.54 -0.43 -0.28; O 0.36 -2.54 -0.49; O -2.00 -1.04 -1.38; O 1.41 -1.39 1.78; O 0.43 -0.95 -2.52; O -2.10 1.42 -1.04; O 2.01 1.05 1.60; Si 2.67 -0.43 1.37; Si -2.30 2.28 0.33; Si 0.25 -2.53 -2.13; Si -2.66 0.28 -2.10"}, "cell 3": {"from_its_crystal_eV": -1.53, "charge_correction_in_that_eV": 1.48, "film's_bonds_changed": "none", "neighbours_Å": "O 2.59, O 2.63, H 2.64, H 2.68, N 2.68, O 2.71, O 2.75, O 3.09", "guest's_Bader_charge_e": 1.72, "cell's_moment_μB": 0, "atoms_within_3.6_Å_of_the_guest_xyz": "O 2.26 -0.47 -1.18; O -1.17 2.35 0.20; H 0.26 -0.39 2.60; H 0.39 1.36 2.27; N -2.64 -0.41 -0.21; O 1.47 2.18 0.63; O 1.26 -2.43 -0.15; O 1.38 1.81 -2.09; C 0.31 0.62 3.07; H -2.96 -0.08 -1.12; O -2.09 -1.85 1.64; Si 0.17 3.24 0.49; Si -2.63 -2.14 0.08; Si 2.25 0.48 -2.54; O -1.73 -2.82 -1.11; O -2.46 0.91 2.31; Si 2.74 -2.04 -0.85"}}}}, "charges_with_no_value": {"+1": "In r²SCAN much of the spin lies in the film, away from the guest, in most or all of the cells."}, "doubts": ["Some of these results are doubtful; see the notes after them."], "notes_on_the_results": {"doubts": ["No lower charge than the stablest was tried.", "At charge 0 in cell 2, in r²SCAN+rVV10 and PBEsol, an electron lies in the film, away from the guest.", "At charge +2 in cell 1, the film ends 0.07 eV lower in r²SCAN once the guest is taken out again, and that gain isn't counted."]}, "run_times": ["the guest's starting places, by geometry alone, 3 runs: 9 to 10 s each on 4 vCPUs (AMD EPYC 9755).", "relaxations with a learned potential, and not DFT, 18 runs (123 atoms): 5 to 35 s each on one shared H100.", "relaxations at each charge, in r²SCAN at the searches' cutoff, in our DFT code, 3 runs (123 atoms): 40 to 63 s each on one H100.", "single points in r²SCAN, then r²SCAN+rVV10, then PBEsol, with the search for lower states, in our DFT code, 9 runs (122 to 123 atoms): 45 to 123 s each on 8 vCPUs (AMD EPYC, AMD EPYC 9755).", "single points in HSE06, then DD-PBE0, with the search for lower states, in our DFT code, 3 runs (122 atoms): 16 to 19 s each on one H200.", "relaxations of the film with the guest taken out, in r²SCAN at the searches' cutoff, in our DFT code, 3 runs (122 atoms): 111 to 155 s each on 4 vCPUs (AMD EPYC 9755).", "single points in r²SCAN, with the search for lower states, in our DFT code, 3 runs (122 atoms): 59 to 232 s each on 8 vCPUs (AMD EPYC 9755).", "single points in HSE06, then DD-PBE0, with the search for lower states, in our DFT code, 6 runs (123 atoms): 160 to 262 s each on 16 vCPUs (AMD EPYC 9755, Intel Xeon 6975P-C).", "relaxations at each charge, in r²SCAN at the searches' cutoff, in our DFT code, 4 runs (123 atoms): 59 to 129 s each on 4 vCPUs (AMD EPYC 9755).", "the free atom in r²SCAN, in our DFT code (1 atoms): 42 s on 8 vCPUs (AMD EPYC).", "the free atom in r²SCAN+rVV10, in our DFT code (1 atoms): 44 s on 8 vCPUs (AMD EPYC).", "the free atom in PBEsol, in our DFT code (1 atoms): 8 s on 8 vCPUs (AMD EPYC).", "the free atom in HSE06, in our DFT code (1 atoms): 36 s on 8 vCPUs (AMD EPYC).", "the free atom in DD-PBE0, in our DFT code (1 atoms): 55 s on 8 vCPUs (AMD EPYC).", "the guest's own crystal, relaxed in r²SCAN, in our DFT code (1 atoms): 41 s on 8 vCPUs (AMD EPYC).", "the guest's own crystal, relaxed in r²SCAN+rVV10, in our DFT code (1 atoms): 44 s on 8 vCPUs (AMD EPYC).", "the guest's own crystal, relaxed in PBEsol, in our DFT code (1 atoms): 12 s on 8 vCPUs (AMD EPYC)."]}